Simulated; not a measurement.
{"formula": "CdF2", "space_group": "Fm-3m", "property": "lattice thermal conductivity", "of": {"temperature_K": 600}, "method": {"name": "the phonons' Boltzmann equation with three-phonon, four-phonon and isotope scattering, and wave-like tunnelling between branches, on forces from r²SCAN", "program": "Our DFT code, phono3py 4.13 and FourPhonon 1.3, with our own scripts for the force constants", "known_error": "In our tests near 300 K, some in PBEsol, crystals that were too anharmonic for this method or had imaginary modes came out at 0.3 to 4 times the measured value."}, "notes": ["Wavevectors q are in the reciprocal axes of the conventional cell.", "The remaining notes are on the crystal's structure and ground state.", "The gap of a halide in r²SCAN is typically 25 to 35% too narrow, by our tests."], "caution": "Some of these results are doubtful; see the notes after them.", "values": {"conductivity_W_per_m_K": null}, "structure": {"cell": {"a": 5.389}, "sites": [["Cd", "4a", 0, 0, 0], ["F", "8c", 0.25, 0.25, 0.25]], "relaxed_in": "r²SCAN", "starting_structure": "a measured one from the Crystallography Open Database"}, "measured": ["The measured thermal conductivity of the lattice is 4.4 W/(m K), at 300 K, by steady-state longitudinal heat flow, on a single crystal (Popov et al., 2010).", "Defects scatter too, so a real sample's value tends to lie below a perfect crystal's."], "ground_state": {"method": "r²SCAN", "program": "our DFT code", "energy_above_hull_meV_per_atom": 0, "magnetic_order": "none"}, "notes_on_the_results": {"notes": ["The conductivity isn't settled, since in displacements as large as thermal motion's at 600 K the cubic forces are 31.7% of the harmonic ones, and we trust force constants of the lattice at rest only up to 30%. The fitted force constants give no imaginary phonon.", "Its phonons' widths are on average 16.3% of their frequencies, counting none as over 100%, where we trust this perturbation theory only up to 8%. The solution itself came to 2.29 W/(m K), as a mean over directions. That and the figures below may be far off, and count as no values. In our tests, crystals that were too anharmonic mostly came out at 0.4 to 0.9 times their measured conductivities, but CuI at 4 times. The force constants were fitted to the forces in 70 randomly displaced supercells, with Born charges found by perturbation theory in our DFT code with r²SCAN.", "The heat capacity is 3.09 MJ/(m³ K). In displacements as large as classical thermal motion's, the cubic forces are 32% of the harmonic ones. The strongest bonds set that figure, which says little of a loosely held atom. Over all the modes, most of which carry little heat, the phonons' widths are on average 16.3% of their frequencies. Four-phonon collisions make 17% of the scattering of those that carry the heat.", "Half of the heat is carried by phonons below 101 cm⁻¹, and nine tenths below 272, in a spectrum that reaches 406. Half is carried by free paths of over 1.4 nm, in modes that hold 7.8% of the heat capacity. Half is carried by phonons that are faster than 2.8 km/s, and half by those that live longer than 0.64 ps. These medians follow whichever modes still carry the heat, so more scattering can raise them.", "By frequency, in steps of 50 cm⁻¹ from zero, the shares of the heat are 23, 26, 15, 10, 11, 9 and 5%, with 1% above 350. By branch, counted from the lowest at each wavevector, the first 6 carry 17, 26, 24, 5, 9 and 11%, and the other 3 together 7%.", "These are the 8 modes with the largest shares of the heat on this mesh of 4,913 wavevectors, each with its number of equivalent wavevectors, its frequency, speed and lifetime, and their joint share: branch 3 at q = (1/17, 1/17, 1/17), ×8, 30 cm⁻¹, 4.7 km/s, 8.6 ps, 3.2%; branch 1 at q = (1/17, 1/17, 1/17), ×8, 17 cm⁻¹, 2.7 km/s, 18 ps, 2.2%; branch 2 at q = (1/17, 1/17, 1/17), ×8, 17 cm⁻¹, 2.7 km/s, 18 ps, 2.2%; branch 3 at q = (3/17, 1/17, 1/17), ×24, 61 cm⁻¹, 4.9 km/s, 2.3 ps, 2.0%; branch 2 at q = (3/17, 1/17, 1/17), ×24, 29 cm⁻¹, 2.8 km/s, 5.7 ps, 1.6%; branch 3 at q = (2/17, 0, 0), ×6, 39 cm⁻¹, 5.3 km/s, 4.4 ps, 1.5%; branch 3 at q = (2/17, 2/17, 0), ×12, 50 cm⁻¹, 4.7 km/s, 3.3 ps, 1.5%; branch 2 at q = (2/17, 2/17, 0), ×12, 31 cm⁻¹, 2.8 km/s, 8.7 ps, 1.4%. The modes nearest Γ also stand for the longer waves that the mesh misses, so their shares, and those of the lowest frequencies, depend on the mesh. The four-phonon rates are sampled at random, so the lifetime and share of a mode that is scattered mostly that way can be far off.", "It would be 17% higher without four-phonon scattering, the same with one isotope of each element, and 1% lower by relaxation times, which treat every collision as resisting the flow. Tunnelling between modes gives 20% of it, or 0.46 W/(m K), which is left out of the shares of the heat above. Our own correction for the longest sound waves, which phono3py's mesh samples poorly, gives 4% of the conductivity. In grains of 100 nm, whose walls scatter every phonon, it is 2.17 W/(m K), or 95% as much. Of the heat in those grains, tunnelling aside, half is carried below 108 cm⁻¹ and nine tenths below 274, and the lowest three branches carry 65%. Tunnelling isn't calculated again for the mean values without four-phonon scattering, with one isotope of each element and in grains, but is held at 0.46 W/(m K).", "By the fitted force constants, the lowest optical mode at Γ is 225 cm⁻¹, with 75% of its kinetic energy on F and 25% on Cd; and the lowest mode of the waves that double the cell, at L, is 88 cm⁻¹, moving the atoms mostly across the wavevector, with 92% of its kinetic energy on Cd.", "At 600 K its phonons are strongly damped. Heat then also shifts their frequencies, which is left out, and can change the value by a third or more.", "A separate calculation of its harmonic spectrum, by frozen waves, found no imaginary mode at its own wavevectors.", "The remaining notes are on the crystal's structure and ground state.", "Only estimates put some other structures of this formula higher, so one may still be lower. They rest on stored DFT results in our DFT code's r²SCAN+rVV10 and VASP's r²SCAN+D4, shifted by a fit to the scale of our DFT code's r²SCAN. Only the shift depends on structures that a learned potential relaxed."]}, "run_times": {"this_property": ["Drawing of randomly displaced supercells: 1 s on 4 vCPUs (AMD EPYC).", "Our DFT code, r²SCAN single point, 74 runs: from 6 s (18 atoms, 2×2×2 k-mesh) to 27 s (30 atoms, 24 k-points) on 4 vCPUs (AMD EPYC), summing to 14 min.", "Our DFT code, r²SCAN DFPT permittivity and Born charges with their ground state (3 atoms, 6×6×6 k-mesh, further k-points of its own for the field's response): 8 s on 4 vCPUs (AMD EPYC).", "phono3py and FourPhonon, phonon Boltzmann transport with three-phonon scattering and randomly sampled four-phonon processes, after a fit of force constants to given forces (3 atoms, 4,913 three-phonon q-points): 78 s on 16 vCPUs (AMD EPYC).", "Together these used 77 vCPU-minutes."]}}